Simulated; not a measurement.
{"formula": "TiNiPd6", "space_group": "P4/mmm", "property": "orbital make-up of the electronic states", "method": {"name": "r²SCAN, with Löwdin's projections of the states", "program": "our DFT code", "known_error": "In our tests on 61 crystals, our DFT code and VASP agreed within 0.05 eV on a centre and 1 point on a share nine times in ten, but another choice of orbitals often changes a share by 10 to 60% of itself, and typically moves a centre by 0.1 eV, or by 0.3 for an early metal's d and 0.7 for a metal's p."}, "notes": ["Our DFT code projects the states on free atoms' orbitals, made orthogonal by Löwdin's method, and our own script averages over energy, so counts and shares are approximate.", "A shell's centre is the mean energy of the middle 80% of its filled states, over all its element's atoms, and its marks are the means around their 10% and 90% points. Its count includes its share of the bonds, so a formally empty shell has one too.", "Energies are from the Fermi level, and states are counted down to −12 eV, or −17 for Ti 3d. A shell may have gaps between its marks, so its centre is a mean and needn't be a level. Weight in a distant band can pull a mark far out, and the centre too.", "Densities of states are of both spins, and are converged to about 5%, except beside narrow peaks and in dips. Those at the Fermi level are averaged over about 0.1 eV, so beside a steep edge they take in its tail.", "The rest of the states lies in shells that aren't named, such as most elements' outer s, or in no orbital, as between the atoms. Most metals' empty p shells aren't projected on, so their neighbours' counts and shares take in part of that weight.", "The remaining notes are on the crystal's structure and ground state.", "A non-collinear magnetic order, of which none was calculated, may be lower.", "r²SCAN can give a metal moments that are too large, or that the real one lacks, and can choose the wrong order."], "structure": {"cell": {"a": 5.478, "c": 3.858}, "sites": [["Ti", "1a", 0, 0, 0], ["Ni", "1c", 0.5, 0.5, 0], ["Pd", "2f", 0, 0.5, 0], ["Pd", "4k", 0.2497, 0.2497, 0.5]], "relaxed_in": "r²SCAN", "starting_structure": "a calculated one from the Alexandria database"}, "values": {"filled_shells": {"Ti 3d": {"electrons_per_atom": 2.6, "centre_eV": -2.57, "lower_mark_eV": -4.9, "upper_mark_eV": -0.6}, "Ni 3d": {"electrons_per_atom": 8.6, "centre_eV": -2.47, "lower_mark_eV": -4.3, "upper_mark_eV": -0.9}, "Pd 4d": {"electrons_per_atom": 9.3, "centre_eV": -2.95, "lower_mark_eV": -4.9, "upper_mark_eV": -0.9}}, "states_at_the_fermi_level_per_eV_per_atom": 0.68, "mean_states_per_eV_per_atom_in_ranges_from_the_fermi_level": {"−1.5 to 0 eV": 1.24, "−0.3 to 0 eV": 0.83, "0 to 0.3 eV": 0.69, "0 to 1.5 eV": 0.74}, "shares_at_the_fermi_level_percent": {"Pd 4d": 61, "Ni 3d": 20, "Ti 3d": 7, "the rest": 11}, "states_at_the_fermi_level_per_eV_per_atom_of_its_element": {"Ti 3d": 0.4, "Ni 3d": 1.11, "Pd 4d": 0.56}}, "ground_state": {"method": "r²SCAN", "program": "our DFT code", "energy_above_hull_meV_per_atom": 42, "magnetic_order": "antiferromagnetic"}, "notes_on_the_results": {"notes": ["Within 1.5 eV of the Fermi level the density of states, per eV and atom and averaged over about 0.1 eV, is highest (1.72) at the lower end of that range. Within 1.5 eV of the Fermi level it is lowest (0.32) at +0.80 eV."]}, "run_times": {"this_property": ["Our DFT code, r²SCAN single point with density of states (16 atoms, 225 k-points, 1,377-point k-mesh for the density of states, spin-polarised): 35 s on 16 vCPUs (AMD EPYC)."]}}